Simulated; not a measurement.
{"formula": "HfTiO4", "space_group": "P2/c", "property": "infrared spectrum", "method": {"name": "r²SCAN, from the harmonic vibrations at Γ and the Born charges", "program": "dft", "known_error": "In our tests of r²SCAN on 200 measured infrared and Raman lines of 41 crystals, half of the frequencies were within 1.6% and nine in ten within 7%, soft ones worst, but no intensity was compared with a measurement."}, "notes": ["By symmetry, the optical modes are 8Ag + 10Bg, seen in Raman spectra alone; and 7Au + 8Bu, seen in infrared spectra alone.", "Only a few kinds of bond are examined in naming a mode's motion, so it may also stretch others.", "The lines are at their harmonic, transverse frequencies. Stability away from Γ wasn't calculated. Intensities are areas, averaged over directions and for a mole of the formula as it's written. A relative one has the largest as 100, and is null where symmetry forbids the line. Brackets give the direction of the field that is absorbed. Only the main shares of the kinetic energy are given.", "The values leave out spin–orbit coupling.", "The remaining notes are on the crystal's structure and ground state.", "In a wide-gap oxide of Ti, V, Nb, Ta, Mo or W, the gap in r²SCAN is typically 0 to 15% below the measured edge of absorption, by our tests."], "caution": "Some of these results are doubtful; see the notes after them.", "structure": {"cell": {"a": 4.884, "b": 5.163, "c": 5.021, "beta": 97}, "sites": [["Hf", "2e", 0, 0.2369, 0.25], ["Ti", "2f", 0.5, 0.6971, 0.25], ["O", "4g", 0.2377, 0.0764, 0.5902], ["O", "4g", 0.2544, 0.4355, 0.9944]], "relaxed_in": "r²SCAN", "starting_structure": "a calculated one from the Alexandria database"}, "values": {"infrared_active_lines": 15, "strongest_line_cm-1": 429, "its_intensity_km_per_mol": 1404, "total_intensity_km_per_mol": 8019, "highest_polar_longitudinal_frequency_cm-1": 832, "lines": [{"frequency_cm-1": 107, "symmetry": "Bg", "relative_intensity": null, "raman_active": true, "kinetic_energy": "Hf 91%"}, {"frequency_cm-1": 130, "symmetry": "Ag", "relative_intensity": null, "raman_active": true, "kinetic_energy": "Hf 75%"}, {"frequency_cm-1": 133, "symmetry": "Bu (⊥ b)", "relative_intensity": 32, "raman_active": false, "kinetic_energy": "O 79%, Hf 18%"}, {"frequency_cm-1": 135, "symmetry": "Bg", "relative_intensity": null, "raman_active": true, "kinetic_energy": "Hf 92%"}, {"frequency_cm-1": 183, "symmetry": "Au (∥ b)", "relative_intensity": 8, "raman_active": false, "kinetic_energy": "Ti 40%, Hf 34%, O 27%"}, {"frequency_cm-1": 188, "symmetry": "Ag", "relative_intensity": null, "raman_active": true, "kinetic_energy": "O 88%"}, {"frequency_cm-1": 202, "symmetry": "Bu (⊥ b)", "relative_intensity": 48, "raman_active": false, "kinetic_energy": "O 54%, Hf 30%, Ti 16%"}, {"frequency_cm-1": 223, "symmetry": "Bu (⊥ b)", "relative_intensity": 5, "raman_active": false, "kinetic_energy": "O 55%, Ti 38%"}, {"frequency_cm-1": 231, "symmetry": "Bg", "relative_intensity": null, "raman_active": true, "kinetic_energy": "O 53%, Ti 47%"}, {"frequency_cm-1": 260, "symmetry": "Bg", "relative_intensity": null, "raman_active": true, "kinetic_energy": "Ti 60%, O 37%"}, {"frequency_cm-1": 268, "symmetry": "Ag", "relative_intensity": null, "raman_active": true, "kinetic_energy": "O 85%"}, {"frequency_cm-1": 273, "symmetry": "Au (∥ b)", "relative_intensity": 17, "raman_active": false, "kinetic_energy": "O 96%"}, {"frequency_cm-1": 315, "symmetry": "Bu (⊥ b)", "relative_intensity": 68, "raman_active": false, "kinetic_energy": "O 91%"}, {"frequency_cm-1": 316, "symmetry": "Au (∥ b)", "relative_intensity": 19, "raman_active": false, "kinetic_energy": "O 85%"}, {"frequency_cm-1": 360, "symmetry": "Ag", "relative_intensity": null, "raman_active": true, "kinetic_energy": "Ti 59%, O 36%"}, {"frequency_cm-1": 365, "symmetry": "Bu (⊥ b)", "relative_intensity": 8, "raman_active": false, "kinetic_energy": "O 48%, Ti 42%", "motion": "stretches Ti–O"}, {"frequency_cm-1": 398, "symmetry": "Bg", "relative_intensity": null, "raman_active": true, "kinetic_energy": "O 94%"}, {"frequency_cm-1": 414, "symmetry": "Bg", "relative_intensity": null, "raman_active": true, "kinetic_energy": "Ti 59%, O 29%"}, {"frequency_cm-1": 423, "symmetry": "Ag", "relative_intensity": null, "raman_active": true, "kinetic_energy": "O 95%", "motion": "stretches Ti–O"}, {"frequency_cm-1": 425, "symmetry": "Au (∥ b)", "relative_intensity": 87, "raman_active": false, "kinetic_energy": "O 78%, Ti 22%"}, {"frequency_cm-1": 429, "symmetry": "Bu (⊥ b)", "relative_intensity": 100, "raman_active": false, "kinetic_energy": "O 82%, Ti 16%"}, {"frequency_cm-1": 475, "symmetry": "Bg", "relative_intensity": null, "raman_active": true, "kinetic_energy": "O 98%"}, {"frequency_cm-1": 522, "symmetry": "Bg", "relative_intensity": null, "raman_active": true, "kinetic_energy": "O 97%"}, {"frequency_cm-1": 529, "symmetry": "Ag", "relative_intensity": null, "raman_active": true, "kinetic_energy": "O 99%"}, {"frequency_cm-1": 536, "symmetry": "Bu (⊥ b)", "relative_intensity": 75, "raman_active": false, "kinetic_energy": "O 66%, Ti 33%", "motion": "stretches Ti–O"}, {"frequency_cm-1": 577, "symmetry": "Au (∥ b)", "relative_intensity": 21, "raman_active": false, "kinetic_energy": "O 93%", "motion": "stretches Ti–O"}, {"frequency_cm-1": 602, "symmetry": "Bu (⊥ b)", "relative_intensity": 73, "raman_active": false, "kinetic_energy": "O 81%, Ti 18%", "motion": "stretches Ti–O"}, {"frequency_cm-1": 654, "symmetry": "Au (∥ b)", "relative_intensity": 7, "raman_active": false, "kinetic_energy": "O 100%"}, {"frequency_cm-1": 662, "symmetry": "Ag", "relative_intensity": null, "raman_active": true, "kinetic_energy": "O 92%", "motion": "stretches Ti–O"}, {"frequency_cm-1": 674, "symmetry": "Bg", "relative_intensity": null, "raman_active": true, "kinetic_energy": "O 91%", "motion": "stretches Ti–O"}, {"frequency_cm-1": 690, "symmetry": "Bg", "relative_intensity": null, "raman_active": true, "kinetic_energy": "O 95%", "motion": "stretches Ti–O"}, {"frequency_cm-1": 733, "symmetry": "Au (∥ b)", "relative_intensity": 5, "raman_active": false, "kinetic_energy": "O 100%", "motion": "stretches Ti–O"}, {"frequency_cm-1": 792, "symmetry": "Ag", "relative_intensity": null, "raman_active": true, "kinetic_energy": "O 95%", "motion": "stretches Ti–O"}]}, "ground_state": {"method": "r²SCAN", "program": "dft", "energy_above_hull_meV_per_atom": 17, "magnetic_order": "none"}, "notes_on_the_results": {"notes": ["The second strongest line, at 425 cm⁻¹, is 87% as strong as the strongest, so a small error could make them change places.", "The Born charges, as means over directions and each element's atoms, are 5.58 for Hf, 5.11 for Ti and −2.67 for O. A line's dipole needn't follow from the mean Born charges, since their principal values run from −4.25 to −1.30 for O."]}, "run_times": {"this_property": ["r²SCAN DFPT Γ-point phonons, permittivity and Born charges with their ground state (12 atoms, 90 k-points, further k-points of its own for the field's response): 23 s on 16 vCPUs (AMD EPYC)."]}}